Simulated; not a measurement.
{"fragment": "MoO(CH3)Cl2", "formula": "MoCH3OCl2", "face": "Mo(110)", "about": "Part of a network of reactions for the thermal atomic layer deposition of Mo on itself. The slab was cut from the crystal at rev-vdW-DF2's lattice (a = 3.149 Å), and is 6.7 Å thick, with its lowest 50% of atoms held. In rev-vdW-DF2's tests of this slab with Cl, CO and an adatom, a finer k-mesh than the energies' moved an energy of adsorption by up to 0.03 eV (1.5%), a wider cell (where the site was the same) by 0.02 eV (0.8%), and more held layers by 0.02 eV (0.9%), where the percentages are of those energies' mean size. ", "method": "Plane-wave PAW DFT. rev-vdW-DF2 made the structures and vibrations, from starts that learned potentials proposed, and r²SCAN+rVV10, optB88-vdW and RPBE are single points on those structures. optB88-vdW is close kin to rev-vdW-DF2, so their agreement shows little, and RPBE has no dispersion, so it binds large fragments too weakly. A star marks what is adsorbed. Each fragment is alone in its cell on a clean face, where a film that grows is crowded and rough. Energies are electronic, with no zero-point energy unless they say so. The slab is Mo64, with its lowest 32 atoms held, in a cell of 1.12 nm² by 22.5 Å, with a dipole correction. Its k-mesh is 2×2 shifted for structures and 3×3 for energies, which are extrapolated from a Gaussian smearing of 0.2 eV. Each energy had a search for lower electronic states. rev-vdW-DF2's also tested for a magnet, and the other methods have spin only where it found one. Free molecules and solids were relaxed in rev-vdW-DF2 too, in cells and meshes of their own, and each method has one cutoff for them and the slab. Atoms count as bonded within 1.22 times the sum of their covalent radii plus 0.1 Å, and hollows of different stacking aren't told apart. Wavenumbers are with the slab held still, so by the reduced mass the stretch of a bond to one of its atoms is too low, by up to about half where that atom is much the lighter.", "search": "The learned potential PET-MAD relaxed 112 starts, which were made by docking it at random sites. It then tried 96 changes to the lowest. Another learned potential relaxed 144 more starts. DFT relaxed 5 of the proposed structures.", "known_errors": ["Against 9 binding energies of H, O and small molecules on Ru, Rh and Ir, derived from measurements, the mean absolute error was 0.33 eV (29% of the mean size) in rev-vdW-DF2, 0.49 (43%) in r²SCAN+rVV10, 0.33 (29%) in optB88-vdW and 0.29 (25%) in RPBE. In rev-vdW-DF2, all of them were too strong. RPBE's error is mostly that of NH₃ and two alkanes, which it binds too weakly or not at all. In rev-vdW-DF2, 7 differences between them of over 0.2 eV (0.61 on average) were 25% off, and 100% had the right sign. So rev-vdW-DF2 missed our pass mark (0.2 eV and 25%, with differences under 50% off and 85% right in sign). Trends between faces are barely tested. No measured case had a halogen, a precursor or a large ligand, or was on Mo or a compound.", "In all 26 whole reactions that were checked against tabulated enthalpies (of metal halides, carbonyls and RuO₄), all four methods put the way from the gaseous precursor to the film too far uphill, by a mean 1.6 to 1.9 eV a molecule (47% to 57% of the mean size). Their spread doesn't show this error, and how it's shared among the steps is unknown.", "A random 75 early fragments were searched again, about three times as hard and from another seed. In rev-vdW-DF2 that found a state over 0.1 eV lower (3% of a mean formation energy) in 6 of them, by at most 0.8 eV. The larger ones among them had had about 50 to 65 starts on PET-MAD, where later ones have 112."], "first_starts_that_became_something_else_on_PET-MAD": {"MoO(CH3)Cl* + Cl*": 36, "MoO(CH3)* + 2 Cl*": 16, "MoOCl* + CH3* + Cl*": 6, "Mo(CH3)Cl* + Cl* + O*": 2, "others": 2}, "formation_energy_eV": {"reaction": "Mo(solid) + CH4(g) + 2 HCl(g) + H2O(g) → MoO(CH3)Cl2* + 2.5 H2(g)", "rev-vdW-DF2": -3.82, "r²SCAN+rVV10": -4.12, "optB88-vdW": -4.04, "RPBE": -2.11, "range": "2.01 eV, 57% of their mean size (0.30 eV without RPBE)", "signs": "agree"}, "in_rev-vdW-DF2": {"bonded": "Mo to 4 Mo; C to 1 Mo; H to 1 Mo; Cl to 1 Mo; Cl to 3 Mo; O to 1 Mo", "bonds_to_the_slab_Å": {"Mo1–Mo(s)": [2.56, 2.63, 2.85, 2.98], "C2–Mo(s)": [2.4], "H3–Mo(s)": [2.07], "Cl6–Mo(s)": [2.55], "Cl7–Mo(s)": [2.5, 2.62, 2.63], "O8–Mo(s)": [1.96]}, "own_bonds_Å": {"Mo1–C2": 2.15, "C2–H3": 1.15, "C2–H4": 1.1, "C2–H5": 1.1, "Mo1–Cl6": 2.47, "Mo1–O8": 1.88}, "bader_charge_e": -1.58, "bader_charges_e": {"Mo1": 1.01, "C2": -0.44, "H3": -0.04, "H4": 0.04, "H5": 0.04, "Cl6": -0.61, "Cl7": -0.61, "O8": -0.97}, "work_function_eV": {"clean": 4.84, "with_it": 4.57}, "d_band_centre_of_the_bonded_atoms_when_clean_eV": -0.21, "largest_move_of_a_slab_atom_Å": 0.26, "wavenumbers_cm-1": "72 90 99 127 141 153 171 191 218 230 240 277 288 396 478 617 656 704 1229 1246 1391 2378 2922 2996", "poses_and_their_eV_above_it_on_the_structures_mesh": [["Mo to 4 Mo; C to 1 Mo; H to 1 Mo; Cl to 1 Mo; Cl to 3 Mo; O to 1 Mo", 0.0], ["Mo to 3 Mo; C to 1 Mo; H to 1 Mo; Cl to 3 Mo; Cl to 2 Mo; O to 1 Mo", 0.04], ["Mo to 3 Mo; C to 3 Mo; Cl to 2 Mo (×2); O to 3 Mo", 0.06], ["Mo to 3 Mo; C to 3 Mo; H to 1 Mo; Cl to 1 Mo; Cl to 2 Mo; O to 3 Mo", 0.09]], "structure_Å": "Mo1 0.00 0.00 2.05; C2 -1.05 -1.82 2.52; H3 -1.55 -2.58 1.82; H4 -0.36 -2.43 3.12; H5 -1.89 -1.44 3.13; Cl6 2.09 -1.18 2.66; Cl7 1.18 2.83 1.96; O8 -1.49 1.13 2.17; Mo(s) -1.89 1.14 0.25; Mo(s) -0.98 -1.52 0.13; Mo(s) 0.95 1.13 -0.04; Mo(s) 1.78 -1.42 0.13; Mo(s) 2.73 3.64 0.02; Mo(s) -0.10 3.76 0.02"}, "doubts": ["Some of these results are doubtful; see the notes after them."], "notes_on_the_results": {"doubts": ["In DFT 1 of its 5 starts didn't stay whole, and the lowest of those became MoO(CH3)Cl* + Cl*, so this minimum may be a high and short-lived one, whose energy is no guide to how strongly the face binds it."]}, "run_times": ["a search for a fragment's poses with the learned potential PET-MAD (72 atoms): 423 s on 16 vCPUs (AMD EPYC).", "relaxations with a learned potential, and not DFT (72 atoms): 21 s on one shared H100.", "rev-vdW-DF2 relaxation of a slab, 6 runs (64 to 72 atoms): 29 to 750 s each on 16 vCPUs (AMD EPYC, Intel Xeon).", "rev-vdW-DF2 single point on a slab, with a search for lower electronic states, 4 runs (64 to 72 atoms): 19 to 614 s each on 16 vCPUs (AMD EPYC, Intel Xeon).", "r²SCAN+rVV10 single point on a slab, with a search for lower electronic states, 2 runs (64 to 72 atoms): 123 to 434 s each on 16 vCPUs (AMD EPYC, Intel Xeon).", "optB88-vdW single point on a slab, with a search for lower electronic states, 2 runs (64 to 72 atoms): 37 to 58 s each on 16 vCPUs (AMD EPYC).", "RPBE single point on a slab, with a search for lower electronic states, 2 runs (64 to 72 atoms): 32 to 36 s each on 16 vCPUs (AMD EPYC).", "rev-vdW-DF2 force constants of an adsorbate by finite differences in the DFT code, 2 runs (72 atoms): 350 to 417 s each on 16 vCPUs (AMD EPYC)."]}